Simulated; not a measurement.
{"material": "amorphous Mg₀.₆Y₀.₄O₁.₂ on GaN", "family": "amorphous insulators on GaN and silicon carbide", "design": {"channel": "GaN", "host": "Mg", "guest": "Y", "share": 0.4, "nitrogen": 0}, "what": "band alignment of amorphous Mg₀.₆Y₀.₄O₁.₂ on GaN(0001)", "method": "The line-up is the mean of 10 stacks in r²SCAN, and the insulator's edges are the median of 6 vibrating cells in dielectric-dependent PBE0. All were quenched with the learned potential PET-MAD. The channel's edges are HSE06's, with spin–orbit coupling. The code is our DFT code, but for the channel's lattice and spin–orbit shift and the permittivity, which are VASP's. The interfaces are abrupt, with no interlayer. A stack has a gap if r²SCAN gives it over 0.3 eV at its one k-point. The others are averaged in, and the barriers are unsound if they are the majority. The optical permittivity is from r²SCAN in VASP.", "check_against_measurements": {"summary": "Barriers for holes were compared with 18 photoemission values from three groups, mostly of simple oxides on GaN. A change of insulator within one group's values was 0.63 eV off, against 1.03 eV for predicting no change, but among the metal oxides alone it was hardly better than predicting no change. Barriers for electrons failed the same check (1.6 eV off, no better than no change), and oxynitrides, the interface's own dipole and the other properties are unchecked.", "properties": {"barrier for holes": {"bar": "missed, with an error in a change of 0.63 eV, where 0.5 was allowed and predicting no change gives 1.03", "least_change_taken_as_resolved": "0.65 eV"}}, "failed": {"barrier for electrons": "an error in a change of 1.63 eV, against a bar of 0.50 and 1.60 for predicting no change"}}, "caveats": ["The hybrid's gaps of these glasses can miss those of real films by about 2 eV either way. Silica's is 9.9 eV against a measured 8.9 (Afanas'ev and Stesmans, 2000), and MgO's barriers on GaN are 2.3 eV for holes and 0.1 for electrons, against a measured 1.2 and 2.8 (Supardan and colleagues, 2019)."], "why_null": "On GaN, this method put the conduction edge about 3 eV too low for MgO, and 1.5 eV too high for an oxide of Al and Ti, so it gives no barrier for electrons for insulators like those.", "caution": "Some of these results are doubtful; see the notes after them.", "against_photoemission": "This very pair wasn't compared. In the check's MgO on GaN, the insulator's conduction edge over the channel's valence edge is 2.91 eV below one group's measured value, and the barrier for holes is 1.12 eV above one group's measured value. This design may miss by another amount.", "percent_of_stacks_with_a_gap": 100.0, "channel_gap_ev": 3.154, "values": {"electron_barrier_ev": null, "hole_barrier_ev": 1.618, "insulator_gap_ev": 5.739, "density_g_cm3": 3.967, "optical_permittivity": 3.34}, "standard_errors_of_sampling": {"electron_barrier_ev": null, "hole_barrier_ev": 0.095, "insulator_gap_ev": 0.119, "density_g_cm3": 0.017, "optical_permittivity": 0.013}, "definitions": "The barrier for holes is the channel's valence edge less the insulator's, and that for electrons is the insulator's conduction edge less the channel's. By our own rule, the glass's valence edge passes over one filled level for every 20 anions, which in oxides usually puts it 0.2 to 0.7 eV under the highest, and with nitrogen can put it further. Its conduction edge passes over up to as many empty levels that are spread over fewer than ten atoms.", "notes_on_the_results": {"known_limit": "Against 12 measured cases on GaN and SiC, ten of this method's conduction edges were within about 0.8 eV, as often high as low. MgO's was about 3 eV too low, and that of an oxide of Al and Ti 1.5 eV too high. So a change in the barrier for electrons between insulators was no better than predicting none. "}, "run_times": ["r²SCAN and HSE06 on the channel's crystal in our DFT code (4 atoms): 11 s on 16 vCPUs (Intel Xeon).", "melt, quench and vibrations of the glass with PET-MAD, 6 runs (110 atoms): 3,032 to 3,095 s each on 4 vCPUs (AMD EPYC).", "r²SCAN relaxation of the glass in our DFT code, 6 runs (110 atoms): 83 to 278 s each on 16 vCPUs (AMD EPYC, Intel Xeon).", "levels of the glass in our DFT code, once with HSE06 and twice with dielectric-dependent PBE0, 6 runs (110 atoms): 227 to 669 s each on 16 vCPUs (AMD EPYC, Intel Xeon).", "melt and quench of the insulator on the channel with PET-MAD, 10 runs (298 atoms): 686 to 2,311 s each on 16 vCPUs (AMD EPYC, Intel Xeon).", "r²SCAN relaxation of the stack in our DFT code, 10 runs (388 atoms): 307 to 519 s each on 16 vCPUs (AMD EPYC, Intel Xeon)."]}